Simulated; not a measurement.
{"formula": "Mn3Al", "space_group": "Pmmm", "property": "magnetic ground state among collinear orders", "method": {"name": "r²SCAN", "program": "dft", "known_error": "On metals of V to Ni other than oxides and halides in our tests, it told rightly whether a magnet has a net moment or is an antiferromagnet in 82 of 96, made strong magnets' net moments 14% too large on average, and gave moments to 13 of 22 that have no magnetic order. Its competing phases and elements may have used any of our builds. Put on one zero, their energies agreed within 0.13 meV per atom in nine of ten, but about one magnetic run in fifty ended in another state."}, "notes": ["The moments are spins alone, and a site's is that within a sphere whose radius is about 0.4 of its atom's shortest bond.", "A label such as Mn1 counts that element's sites, in the structure's order.", "Plain r²SCAN's moments in the antiferromagnetic metals that we tested were about right where the measured ones are large, but 1 to 2 μB too high where those are about 2 μB or less. Plain r²SCAN also gives moments, small or large, to many metals that have no magnetic order.", "r²SCAN's large moments on Mn made several metals' volumes over 5% too large in our tests."], "caution": "Some of these results are doubtful; see the notes after them.", "structure": {"cell": {"a": 3.004, "b": 3.228, "c": 5.736}, "sites": [["Mn", "1a", 0, 0, 0], ["Mn", "2t", 0.5, 0.5, 0.2425], ["Al", "1c", 0, 0, 0.5]], "relaxed_in": "r²SCAN", "starting_structure": "a calculated one from the Alexandria database"}, "values": {"magnetic_order": "antiferromagnetic", "kind_of_order_is_decided_in_this_method": true, "net_moment_μB_per_formula_unit": 0.0, "site_moments_μB": {"Mn1": [3.38, -3.38], "Mn2": [3.34, -3.34]}, "list_of_orders": [{"order": "the ground state's order (spins opposed in half of the Mn1–Mn2 pairs at 2.61 Å, none of the Mn2–Mn2 pairs at 2.78 Å, all at 2.95 Å and none of the Mn1–Mn1 pairs at 3.23 Å)", "energy_meV_per_magnetic_atom": -158}, {"order": "spins opposed in all of the Mn1–Mn2 pairs at 2.61 Å, none of the Mn2–Mn2 pairs at 2.78 Å, none at 2.95 Å and none of the Mn1–Mn1 pairs at 3.23 Å", "energy_meV_per_magnetic_atom": -149}, {"order": "spins opposed in half of the Mn1–Mn2 pairs at 2.61 Å, all of the Mn2–Mn2 pairs at 2.78 Å, all at 2.95 Å and none of the Mn1–Mn1 pairs at 3.23 Å", "energy_meV_per_magnetic_atom": -90}, {"order": "parallel spins", "energy_meV_per_magnetic_atom": 0}]}, "ground_state": {"method": "r²SCAN", "program": "dft", "energy_above_hull_meV_per_atom": 43}, "notes_on_the_results": {"notes": ["By their coarse meshes of k-points, the list's energies can be several meV off.", "The crystal lies 43 meV per atom above another structure of this formula, one from our own calculations in space group I4/mmm.", "Spins are opposed in half of the Mn1–Mn2 pairs at 2.61 Å and in none of the Mn2–Mn2 pairs at 2.78 Å.", "This is the lowest state found from 30 collinear starts. The list's distances and energies, per Mn, are from rougher runs with fewer k-points, on one structure close to the final one. With the two compared states relaxed and with the full k-points, this state lies 136 meV per Mn below parallel spins. The list leaves out further states, from −89 up.", "In its magnetic order, a distortion shifts atoms by up to 0.09 Å, which is averaged out in the structure that is given."]}}